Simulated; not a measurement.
{"formula": "Mn2FeWO6", "space_group": "P1", "property": "altermagnetism and spin splitting", "method": {"name": "r²SCAN+U (U = 1.7 eV on Mn, 2.5 eV on Fe and 3 eV on W)", "program": "dft", "known_error": "Its classing of a given order agreed with a second analysis for all 137 antiferromagnets in our tests, so it is as sure as the calculated order and structure."}, "notes": ["The values leave out spin–orbit coupling.", "The remaining notes are on the crystal's structure and ground state.", "In our tests on oxides, the gap in r²SCAN with a U missed measured ones by 0.5 eV on average, and was about as often too wide as too narrow.", "With spin–orbit coupling a gap in r²SCAN+U is usually too narrow, so it needn't be nearer the real one than the gap without.", "r²SCAN+U can choose the wrong magnetic order, or give one to a crystal that really has none.", "With a U, an order of the d orbitals can distort a crystal far more than it really does."], "caution": "The crystal's structure or ground state is in some doubt; see the notes after the results.", "values": {"is_altermagnet": false, "largest_spin_moment_within_a_sphere_μB": 4.17}, "structure": {"cell": {"a": 5.286, "b": 5.292, "c": 5.53, "alpha": 117.43, "beta": 91.47, "gamma": 119.3}, "sites": [["Mn", "1a", 0, 0, 0], ["Mn", "1a", 0.4924, 0.9878, 0.4832], ["Fe", "1a", 0.7721, 0.5458, 0.3273], ["W", "1a", 0.2812, 0.5622, 0.8446], ["O", "1a", 0.0814, 0.7246, 0.1222], ["O", "1a", 0.1636, 0.7042, 0.6334], ["O", "1a", 0.3989, 0.4705, 0.1294], ["O", "1a", 0.5325, 0.4597, 0.6456], ["O", "1a", 0.6447, 0.0335, 0.1154], ["O", "1a", 0.9291, 0.1087, 0.6475]], "relaxed_in": "r²SCAN+U (U = 1.7 eV on Mn, 2.5 eV on Fe and 3 eV on W)", "starting_structure": "a calculated one from the Materials Project"}, "ground_state": {"method": "r²SCAN+U", "program": "dft", "energy_above_hull_meV_per_atom": 33, "magnetic_order": "antiferromagnetic"}, "notes_on_the_results": {"notes": ["In the calculated order, spins are parallel out to 3.16 Å, and opposed in all of the Fe–Mn1 pairs at 3.40 Å and in all at 3.43 Å. An element's sites are numbered as they come in the structure. The real crystal's pattern can be another.", "It isn't an altermagnet, since a translation takes one spin's atoms to the other's, which makes the two spins' bands the same at every k-point. None of the orders that were searched is one.", "The remaining notes are on the crystal's structure and ground state.", "The crystal's relaxation began in space group R3 with 10 atoms in the primitive cell, and didn't keep that symmetry.", "The lowest calculated mixture of competing phases rests on the fitted energy of Fe, with which that metal's compounds are usually off by 0.1 eV for each of its atoms, and seldom by over 0.3. Alloys and other metal-rich compounds of Fe are left out in r²SCAN+U, and one of them might lower the mixture."]}}